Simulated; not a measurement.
{"step": "PO* → O* + P*", "face": "Rh(211)", "about": "Part of a network of reactions for the thermal atomic layer deposition of Rh on itself. The slab was cut from the crystal at rev-vdW-DF2's lattice (a = 3.811 Å), and is 8.4 Å thick, with its lowest 50% of atoms held. It has (111) terraces three atoms wide, between (100) steps. In rev-vdW-DF2's tests of this slab with Cl, CO and an adatom, a finer k-mesh than the energies' moved an energy of adsorption by up to 0.02 eV (1.3%), a wider cell (where the site was the same) by 0.006 eV (0.4%), and more held layers by 0.03 eV (1.7%), where the percentages are of those energies' mean size. The clean slab has no moment in rev-vdW-DF2, but r²SCAN+rVV10 has a magnetic state that is 2 meV an atom lower, which isn't used.", "method": "Plane-wave PAW DFT in our DFT code. rev-vdW-DF2 made the structures and vibrations, from starts that learned potentials proposed, and r²SCAN+rVV10, optB88-vdW and RPBE are single points on those structures. optB88-vdW is close kin to rev-vdW-DF2, so their agreement shows little, and RPBE has no dispersion, so it binds large fragments too weakly. A star marks what is adsorbed. Each fragment is alone in its cell on a clean face, where a film that grows is crowded and rough. Energies are electronic, with no zero-point energy unless they say so. The slab is Rh72, with its lowest 36 atoms held, in a cell of 1.07 nm² by 22.5 Å, with a dipole correction. Its k-mesh is 2×2 shifted for structures and 3×3 for energies, which are extrapolated from a Gaussian smearing of 0.2 eV. Each energy had a search for lower electronic states. rev-vdW-DF2's also tested for a magnet, and the other methods have spin only where it found one. Wavenumbers are with the slab held still, so by the reduced mass the stretch of a bond to one of its atoms is too low, by up to about half where that atom is much the lighter. Reactants and products are each at their lowest found, and apart, from runs that aren't among those timed here. Atoms count as bonded within 1.22 times the sum of their covalent radii plus 0.1 Å, and hollows of different stacking aren't told apart.", "search": "The learned potential PET-MAD began 18 scans and 40 guesses with the bonds half made, and refined the lowest, which it also tried at 24 other places. Another learned potential climbed from 32 copies of the lowest tops. DFT tried 2 of the lowest paths, and a lower one may exist. Moves between sites and conformers are taken to be faster than the step. One calculator jumped between all these structures, which is the likely cause of any warning on its trajectory's energy.", "known_errors": ["Against 15 barriers of small molecules on Ru, Rh, Ir and NiAl, derived from measurements (three are those of functionals that match molecular beams, one of them RPBE), the mean absolute error was 0.41 eV (46% of the mean size) in rev-vdW-DF2, 0.50 (55%) in r²SCAN+rVV10, 0.35 (39%) in optB88-vdW and 0.16 (18%) in RPBE. On average rev-vdW-DF2 put the 7 from the gas 0.56 eV (77%) too low, the 5 splittings on the surface 0.29 eV (31%) too low and the 3 recombinations 0.28 eV (22%) too high. In rev-vdW-DF2, 29 differences between them of over 0.2 eV (0.87 on average) were 58% off, and 86% had the right sign. So rev-vdW-DF2 missed our pass mark (0.2 eV and 25%, with differences under 50% off and 85% right in sign). RPBE met it. Trends between faces are barely tested. No measured case had a halogen, a precursor or a large ligand, or was on Mo or a silicide.", "No measured case had B, Si, P, a bare cluster or a C–C scission, and the error in an energy of formation grows with each atom.", "A random 162 steps were searched again on PET-MAD alone, about three times as hard and from another seed. In rev-vdW-DF2 its top was over 0.1 eV lower (about 14% of a typical barrier) in 24, and that much higher in 11. Only 10 of the lower ones were converged saddles that lead to the products, and those were at most 0.5 eV lower.", "As a test of the program alone, VASP made r²SCAN+rVV10 single points on the same structures for 1099 steps of smaller fragments without spin. Its barriers differed from our DFT code's by a mean 0.004 eV (0.6% of their mean size), and by at most 0.03."], "outcome": "The top is a saddle that was converged on DFT's forces, with a negative curvature along its mode. DFT relaxations from its two sides gave the structures before and after it. Those could stop at 0.05 eV/Å, so either may be a shelf and no true minimum.", "top_above_the_reactants_eV": {"rev-vdW-DF2": 0.92, "r²SCAN+rVV10": 1.09, "optB88-vdW": 0.89, "RPBE": 1.06, "range": "0.20 eV, 20% of their mean size (0.20 eV without RPBE)"}, "reaction_energy_eV": {"rev-vdW-DF2": -0.12, "r²SCAN+rVV10": -0.03, "optB88-vdW": -0.11, "RPBE": -0.1, "range": "0.09 eV, of values near zero (0.09 eV without RPBE)", "signs": "too near zero to tell"}, "rates": {"about": "By transition-state theory, at kT/h over the highest in free energy of the top and the two sides, with no tunnelling, diffusion or count of equivalent paths. Where two fragments meet, a constant is per site, and is to be multiplied by both coverages. The adsorbate's atoms vibrate harmonically on a rigid slab, with imaginary modes and those under 50 cm⁻¹ raised to that, which understates the entropy of what is loosely bound.", "°C": [200, 300, 400], "forward": {"rev-vdW-DF2_zero_point_change_to_the_top_eV": -0.02, "rev-vdW-DF2_prefactor_over_the_top_at_300_°C_per_s": "2.6e+12", "log10_rate_constant_per_s": {"rev-vdW-DF2": [2.9, 4.6, 5.7], "r²SCAN+rVV10": [1.1, 3.1, 4.5], "optB88-vdW": [3.1, 4.8, 5.9], "RPBE": [1.4, 3.3, 4.7], "range": [2.0, 1.7, 1.4], "range_without_RPBE": [2.0, 1.7, 1.4]}}, "backward": {"rev-vdW-DF2_zero_point_change_to_the_top_eV": -0.01, "rev-vdW-DF2_prefactor_over_the_top_at_300_°C_per_s": "3.0e+12", "log10_rate_constant_per_s": {"rev-vdW-DF2": [1.6, 3.5, 4.8], "r²SCAN+rVV10": [0.7, 2.8, 4.2], "optB88-vdW": [1.9, 3.8, 5.1], "RPBE": [0.2, 2.4, 3.9], "range": [1.7, 1.4, 1.2], "range_without_RPBE": [1.2, 1.0, 0.9]}}}, "in_rev-vdW-DF2": {"apart": {"PO*": "O to 1 Rh; P to 5 Rh", "O*": "O to 2 Rh", "P*": "P to 5 Rh"}, "along_the_path": {"before": {"eV_against_the_top_on_the_structures_mesh": -0.57, "parting_O1–P2_Å": 1.59, "bonded": "O to 2 Rh; P to 5 Rh"}, "top": {"eV_against_the_top_on_the_structures_mesh": 0.0, "parting_O1–P2_Å": 2.39, "bonded": "O to 2 Rh; P to 3 Rh"}, "after": {"eV_against_the_top_on_the_structures_mesh": -0.54, "parting_O1–P2_Å": 3.39, "bonded": "O to 3 Rh; P to 5 Rh"}}, "at_the_top": {"bonds_to_the_slab_Å": {"O1–Rh(s)": [1.91, 1.91], "P2–Rh(s)": [2.23, 2.29, 2.29]}, "bader_charge_e": -0.45, "bader_charges_e": {"O1": -0.75, "P2": 0.3}, "work_function_eV": {"clean": 5.15, "with_it": 5.34}, "d_band_centre_of_the_bonded_atoms_when_clean_eV": -1.76, "largest_move_of_a_slab_atom_Å": 0.16, "wavenumbers_cm-1": "116i 201 242 345 417 480", "structure_Å": "O1 0.00 0.00 1.29; P2 1.43 1.75 0.53; Rh(s) -1.40 0.56 0.11; Rh(s) 0.83 -1.26 0.11; Rh(s) 0.11 2.30 -1.27; Rh(s) 2.23 0.57 -1.27; Rh(s) 2.63 3.22 -0.65"}}, "run_times": ["a search for a fragment's poses with the learned potential PET-MAD (74 atoms): 114 s on 16 vCPUs (AMD EPYC).", "a search for a step's saddles with the learned potential PET-MAD (74 atoms): 1,459 s on 16 vCPUs (Intel Xeon).", "rev-vdW-DF2 search for a saddle and its ends in our DFT code, with the learned potential PET-MAD choosing the steps (74 atoms): 829 s on 16 vCPUs (Intel Xeon).", "rev-vdW-DF2 relaxation of a slab in our DFT code (72 atoms): 34 s on 16 vCPUs (AMD EPYC).", "rev-vdW-DF2 single point on a slab in our DFT code, with a search for lower electronic states, 3 runs (72 to 74 atoms): 15 to 301 s each on 16 vCPUs (AMD EPYC).", "r²SCAN+rVV10 single point on a slab in our DFT code, with a search for lower electronic states, 2 runs (72 to 74 atoms): 139 to 372 s each on 16 vCPUs (AMD EPYC, Intel Xeon).", "optB88-vdW single point on a slab in our DFT code, with a search for lower electronic states, 2 runs (72 to 74 atoms): 33 to 201 s each on 16 vCPUs (AMD EPYC, Intel Xeon).", "RPBE single point on a slab in our DFT code, with a search for lower electronic states, 2 runs (72 to 74 atoms): 38 s each on 16 vCPUs (AMD EPYC).", "searches for saddles and their ends with a learned potential, and not DFT (74 atoms): 17 s on one shared H100.", "rev-vdW-DF2 force constants of an adsorbate by finite differences in our DFT code (74 atoms): 185 s on 16 vCPUs (AMD EPYC)."]}